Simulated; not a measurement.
{"formula": "Mg2TiO4", "space_group": "C2", "property": "effective masses", "method": {"name": "r²SCAN without spin–orbit coupling or phonons, as the bare bands' conductivity masses, averaged over each edge's carriers at 300 K", "program": "The DFT code and BoltzTraP2 26.3.1"}, "notes": ["A carrier's mass is the harmonic mean over directions.", "The distance to the next band is the least at one k-point, among the states within 0.1 eV of the edge.", "A density-of-states mass gives the effective density of states at 300 K, and can lie under the conductivity mass where a band isn't parabolic.", "Coordinates of k are in the reciprocal axes of the conventional cell.", "The remaining notes are on the crystal's structure and ground state.", "In a wide-gap oxide of Ti, V, Nb, Ta, Mo or W, the gap in r²SCAN is typically 0 to 15% below the measured edge of absorption, by our tests."], "caution": "Some of these results are doubtful; see the notes after them.", "values": {"electron_mass_mₑ": 8.7, "electron_masses_by_direction_mₑ": {"at 6° from [10−1]": 4.9, "at 26° from the normal to the ab plane": 13, "along b": 15}, "electron_density_of_states_mass_mₑ": 6.5, "effective_density_of_conduction_states_at_300_K_per_cm3": 4.1e+20, "conduction_bottom_at": "Γ", "distance_to_the_next_conduction_band_eV": 0.01, "hole_mass_mₑ": 9.2, "hole_masses_by_direction_mₑ": {"at 32° from the normal to the ab plane": 6.7, "along b": 11, "at 12° from [10−1]": 12}, "hole_density_of_states_mass_mₑ": 12, "effective_density_of_valence_states_at_300_K_per_cm3": 1.1e+21, "valence_top_at": "near k = (0.49, 0, −0.16)", "distance_to_the_next_valence_band_eV": 0.0}, "structure": {"cell": {"a": 16.804, "b": 11.95, "c": 5.976, "beta": 90.09}, "sites": [["Mg", "2a", 0, 0, 0], ["Mg", "2b", 0, 0.4987, 0.5], ["Mg", "4c", 0.0624, 0.7483, 0.7468], ["Mg", "4c", 0.063, 0.2484, 0.7439], ["Mg", "4c", 0.125, 0.3739, 0.2531], ["Mg", "4c", 0.1249, 0.8751, 0.2491], ["Mg", "4c", 0.1867, 0.001, 0.7594], ["Mg", "4c", 0.1877, 0.5002, 0.7539], ["Mg", "4c", 0.2488, 0.2496, 0.5021], ["Ti", "2a", 0, 0.4921, 0], ["Ti", "2b", 0, 0.9926, 0.5], ["Ti", "4c", 0.1248, 0.1254, 0.2479], ["Ti", "4c", 0.1252, 0.6236, 0.265], ["Ti", "4c", 0.2478, 0.7565, 0.9972], ["O", "4c", 0.001, 0.3876, 0.2378], ["O", "4c", 0.0009, 0.8879, 0.2636], ["O", "4c", 0.008, 0.116, 0.26], ["O", "4c", 0.0085, 0.6161, 0.2397], ["O", "4c", 0.1166, 0.5043, 0.0174], ["O", "4c", 0.1181, 0.0049, 0.4853], ["O", "4c", 0.1214, 0.0062, 0.0301], ["O", "4c", 0.1238, 0.5058, 0.4747], ["O", "4c", 0.1273, 0.7428, 0.4713], ["O", "4c", 0.1277, 0.2435, 0.472], ["O", "4c", 0.1322, 0.2432, 0.0167], ["O", "4c", 0.1326, 0.7452, 0.014], ["O", "4c", 0.2413, 0.6324, 0.2358], ["O", "4c", 0.2421, 0.1333, 0.2429], ["O", "4c", 0.2491, 0.3616, 0.2376], ["O", "4c", 0.2489, 0.8607, 0.2356]], "relaxed_in": "r²SCAN", "starting_structure": "a calculated one from the Alexandria database"}, "ground_state": {"method": "r²SCAN", "program": "dft", "energy_above_hull_meV_per_atom": 10, "magnetic_order": "none"}, "notes_on_the_results": {"notes": ["The valence band comes within 0.02 eV of its top at Γ too."], "on_the_method": {"known_error": "We have no test on bands as narrow as its electrons' and holes', whose masses depend strongly on the functional, and whose real carriers often hop as small polarons."}}, "run_times": {"this_property": ["r²SCAN single point with band energies, 6 runs (56 atoms, 16 k-points): from 19 s (bands at 1 k-point) to 6.7 min (bands at 320 k-points) on 16 vCPUs (Intel Xeon), summing to 19 min.", "BoltzTraP2, band interpolation and Boltzmann transport (56 atoms, 27 bands, 366 irreducible k-points): 7 s on 4 vCPUs (Intel Xeon).", "Together these used 5.0 vCPU-hours."]}}